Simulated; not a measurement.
{"formula": "Nd3CoAlS7", "space_group": "P6_3", "property": "band gap", "method": {"name": "HSE06, without phonons or spin–orbit coupling", "program": "our DFT code", "known_error": "In our tests on 44 magnetic insulators of 3d metals, HSE06 missed the measured gap, mostly an edge of absorption, by 0.7 eV on average, and was usually too wide."}, "notes": ["Whether the gap is direct is judged in the zone of the magnetic cell, which is twice as large as the crystal's primitive cell and folds its bands.", "Real 4f levels can lie within the gap, and absorb light below it.", "HSE06 can open a false gap in a magnetic chalcogenide, pnictide or intermetallic compound of V, Cr, Fe, Co or Ni that is really a metal, or make a real gap far too wide: in one of our tests three times the measured one.", "The remaining notes are on the crystal's structure and ground state.", "Nd is calculated as trivalent, with its 4f electrons held in the core, so their moment and levels are left out. Its PAW file is pslibrary's, regenerated with an added f projector that was set by agreement with VASP.", "r²SCAN can choose the wrong magnetic order, or give one to a crystal that really has none."], "caution": "The crystal's structure or ground state is in some doubt; see the notes after the results.", "structure": {"cell": {"a": 9.903, "c": 6.196}, "sites": [["Nd", "6c", 0.153, 0.3765, 0], ["Co", "2a", 0, 0, 0.3145], ["Al", "2b", "1/3", "2/3", 0.4237], ["S", "2b", "1/3", "2/3", 0.7826], ["S", "6c", 0.0961, 0.23, 0.5806], ["S", "6c", 0.095, 0.5719, 0.278]], "relaxed_in": "r²SCAN", "starting_structure": "a calculated one from the Materials Project"}, "values": {"band_gap_eV": 2.03, "gap_type": "direct", "least_direct_gap_eV": 2.03}, "ground_state": {"method": "r²SCAN", "program": "our DFT code", "energy_above_hull_meV_per_atom": 12, "band_gap_eV": 0.79, "magnetic_order_without_4f_moments": "antiferromagnetic", "kind_of_order_is_decided_in_this_method": false}, "notes_on_the_results": {"notes": ["The remaining notes are on the crystal's structure and ground state.", "In its magnetic order, a distortion shifts atoms by up to 0.02 Å, which is averaged out in the structure that is given."]}, "run_times": {"this_property": ["Our DFT code, HSE06 single point with band energies (48 atoms, 6 k-points, bands at 6 k-points, spin-polarised): 62 min on 32 vCPUs (AMD EPYC)."]}}